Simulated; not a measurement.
{"formula": "Ni2Ge(BO3)2", "space_group": "R-3", "property": "magnetic ground state among collinear orders", "method": {"name": "r²SCAN+U+rVV10 (U = 2.4 eV on Ni)", "program": "dft", "known_error": "On oxides and halides with a U in our tests, it told rightly whether a magnet has a net moment or is an antiferromagnet in 158 of 184, missed measured ordered moments by 0.3 μB on average, and gave an order to 10 of 11 that really have none. Its competing phases and elements may have used one too. Put on one zero, their energies agreed within 0.13 meV per atom in nine of ten, but about one magnetic run in fifty ended in another state."}, "notes": ["The moments are spins alone, and a site's is that within a sphere whose radius is about 0.4 of its atom's shortest bond.", "In our tests on oxides of divalent Mn or Ni, the gap in r²SCAN with a U was mostly too narrow, by up to 1.8 eV."], "caution": "Some of these results are doubtful; see the notes after them.", "structure": {"cell": {"a": 4.733, "c": 17.19}, "sites": [["Ni", "6c", 0, 0, 0.1744], ["Ge", "3a", 0, 0, 0], ["B", "6c", 0, 0, 0.4272], ["O", "18f", 0.0104, 0.2978, 0.5714]], "relaxed_in": "r²SCAN+U+rVV10 (U = 2.4 eV on Ni)", "starting_structure": "a calculated one from the Alexandria database"}, "values": {"magnetic_order": "antiferromagnetic", "kind_of_order_is_decided_in_this_method": true, "net_moment_μB_per_formula_unit": 0.0, "site_moments_μB": {"Ni": [1.69, -1.69]}, "list_of_orders": [{"order": "spins opposed in 1/3 of the Ni–Ni pairs at 2.75 Å and all at 6.00 Å", "energy_meV_per_magnetic_atom": -10.6}, {"order": "spins opposed in 1/3 of the Ni–Ni pairs at 2.75 Å and none at 6.00 Å", "energy_meV_per_magnetic_atom": -10.5}, {"order": "the ground state's order (spins opposed in all of the Ni–Ni pairs at 2.75 Å and all at 6.00 Å)", "energy_meV_per_magnetic_atom": -10.4}, {"order": "spins opposed in all of the Ni–Ni pairs at 2.75 Å and none at 6.00 Å", "energy_meV_per_magnetic_atom": -10.1}, {"order": "parallel spins", "energy_meV_per_magnetic_atom": 0}]}, "ground_state": {"method": "r²SCAN+U+rVV10", "program": "dft", "energy_above_hull_meV_per_atom": 237}, "notes_on_the_results": {"notes": ["By their coarse meshes of k-points, the list's energies can be several meV off.", "The crystal's relaxation began in space group P-3 with 11 atoms in the primitive cell, and didn't keep that symmetry.", "The lowest calculated mixture of competing phases rests on the fitted energy of Ni, with which that metal's compounds are usually off by 0.1 eV for each of its atoms, and seldom by over 0.3. Alloys and other metal-rich compounds of Ni are left out in r²SCAN+U+rVV10, and one of them might lower the mixture.", "Spins are opposed in all of the Ni–Ni pairs at 2.75 Å. The spins form alternating (101) layers, 1.4 to 2.6 Å apart.", "This is the lowest state found from 25 collinear starts. The list's distances and energies, per Ni, are from rougher runs with fewer k-points, on one structure close to the final one. With the two compared states relaxed and with the full k-points, this state lies 10.4 meV per Ni below parallel spins. The order that is lowest in the list has no final run to set against this one, so the pattern of the opposed spins is in doubt. Started afresh on this order's own structure, and relaxed, parallel spins lie 10.4 meV per Ni above it. The list leaves out further states, from −0.2 up.", "Parallel spins gain 880 meV per Ni by a distortion that changes the crystal's symmetry, to which an opposed order led, and the comparison allows for that."]}}